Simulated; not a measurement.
{"formula": "La2Sc4Si3O2", "space_group": "I4/mmm", "property": "relaxed structure and formation energy", "method": {"name": "r²SCAN", "program": "dft", "known_error": "On alloys and other crystals with few anions or none in our tests, it missed measured formation enthalpies by 0.05 eV per atom and volumes by 1.5% on average. Its competing phases and elements may have used any of our builds. Put on one zero, their energies agreed within 0.13 meV per atom in nine of ten, but about one magnetic run in fifty ended in another state."}, "notes": ["A learned potential took the relaxation's first steps, and DFT finished it. No distortion of lower symmetry was looked for, except any that an order of spins or orbitals brings, so the crystal may be unstable against one.", "The hull is built from a list of measured and predicted phases of these elements, in the same method. Most of those were relaxed by a learned potential and then loosely by DFT, which in a few left the potential's cell as it was.", "In our tests the cohesive energies of 22 transition metals missed by 0.4 eV per atom on average, and a compound carries its elements' errors in proportion.", "The states at the Fermi level are averaged over about 0.1 eV.", "A label such as Si1 counts that element's sites, in the structure's order.", "Our list of phases has no other structure of this formula, so none was compared.", "r²SCAN can give a metal moments that are too large, or that the real one lacks, and can choose the wrong order."], "caution": "Some of these results are doubtful; see the notes after them.", "structure": {"cell": {"a": 4.307, "c": 23.643}, "sites": [["La", "4e", 0, 0, 0.3049], ["Sc", "8g", 0, 0.5, 0.0761], ["Si", "2a", 0, 0, 0], ["Si", "4e", 0, 0, 0.1608], ["O", "4e", 0, 0, 0.4164]], "relaxed_in": "r²SCAN", "before_relaxation": {"source": "a calculated one from the Alexandria database", "space_group": "I4/mmm", "cell": {"a": 4.321, "c": 23.591}, "sites": [["La", "4e", 0, 0, 0.3055], ["Sc", "8g", 0, 0.5, 0.076], ["Si", "2a", 0, 0, 0], ["Si", "4e", 0, 0, 0.1618], ["O", "4e", 0, 0, 0.4161]]}}, "values": {"formation_energy_eV_per_atom": -1.72, "energy_above_hull_meV_per_atom": 37, "cohesive_energy_eV_per_atom": 5.69, "band_gap_eV": 0.0, "states_at_fermi_level_per_eV_per_atom": 0.33, "unenhanced_sommerfeld_coefficient_mJ_per_K2_per_mol_of_atoms": 0.79, "density_g_per_cm3": 4.35, "volume_Å3_per_atom": 19.94, "magnetic_order": "ferromagnetic", "kind_of_order_is_decided_in_this_method": false, "net_moment_μB_per_formula_unit": 1.48, "dimensions_of_bonding": 3, "is_polar": false, "nearest_neighbours_Å": {"Sc–O": 2.16, "La–O": 2.64, "Sc–Si": 2.81}, "neighbours": {"La": "1 O at 2.64 Å, 5 Si (4 at 3.15 and 1 at 3.41 Å), 4 Sc at 3.54 Å and 4 La at 4.00 Å", "Sc": "2 O at 2.16 Å (171° apart), 4 Si (2 at 2.81 and 2 at 2.94 Å), 5 Sc (4 at 3.05 and 1 at 3.60 Å) and 2 La at 3.54 Å", "Si1": "8 Sc at 2.81 Å [cube]", "Si2": "4 Sc at 2.94 Å and 5 La (4 at 3.15 and 1 at 3.41 Å)", "O": "4 Sc at 2.16 Å and 1 La at 2.64 Å [OSc₄La square pyramid]"}, "shortest_distances_of_other_pairs_Å": {"Si–Si": 3.8}, "lowest_mixture_of_other_formulas": [{"formula": "La2Sc2Si2O", "space_group": "I4/mmm", "share_of_atoms": 0.636, "formation_energy_eV_per_atom": -1.565, "structure_is_from": "Alexandria"}, {"formula": "Sc2O3", "space_group": "Ia-3", "share_of_atoms": 0.151, "formation_energy_eV_per_atom": -3.857, "structure_is_from": "the Materials Project"}, {"formula": "Sc5Si3", "space_group": "P6_3/mcm", "share_of_atoms": 0.121, "formation_energy_eV_per_atom": -0.81, "structure_is_from": "the Materials Project"}, {"formula": "ScSi", "space_group": "Cmcm", "share_of_atoms": 0.091, "formation_energy_eV_per_atom": -0.87, "structure_is_from": "the Materials Project"}], "energy_above_that_mixture_meV_per_atom": 37}, "notes_on_the_results": {"notes": ["A rougher run with slight opposed spins ended close enough in energy to parallel spins that those may not be the lowest, so the kind of order isn't decided.", "The formation energy is relative to double hcp La, hcp Sc (ferromagnetic in r²SCAN, unlike the real metal; the moments lower that metal by about 40 meV per Sc atom), diamond Si and O₂ molecules."]}, "run_times": {"relaxation_and_ground_state": ["The learned potential PET-MAD, first guess at the structure, which DFT may not use (11 atoms): 10 s on 4 vCPUs (Intel Xeon).", "r²SCAN single point, 7 runs (11 atoms): from 7 s (243 k-points, light settings) to 33 s (243 k-points, spin-polarised, light settings) on 4 vCPUs (AMD EPYC), summing to 2.1 min.", "r²SCAN single point, 4 runs (spin-polarised): from 13 s (11 atoms, 512 k-points) to 25 s (22 atoms, 100 k-points, light settings) on 16 vCPUs (AMD EPYC), summing to 73 s.", "r²SCAN relaxation, 2 runs (11 atoms, 243 k-points): 14 s (6 steps) and 18 s (spin-polarised, 5 steps) on 16 vCPUs (AMD EPYC).", "r²SCAN single point with band energies (11 atoms, 512 k-points, bands at 127 k-points, spin-polarised): 23 s on 16 vCPUs (AMD EPYC).", "Together these used 43 vCPU-minutes."]}}